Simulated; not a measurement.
{"formula": "FeInGaO4", "space_group": "Imma", "property": "orbital make-up of the electronic states", "method": {"name": "r²SCAN+U (U = 2.5 eV on Fe), with Löwdin's projections of the states", "program": "our DFT code", "known_error": "In our tests on eleven compounds of Cr to Ni, VASP's U, which acts on other orbitals than our DFT code's, gave the d states 1 to 9 points more of the valence edge, in one made the lowest empty state another band's, and moved the d states' centre up by up to 0.4 eV and the anion's p down by up to 0.6 in the five where those were compared, while another choice of orbitals often changes a share by 10 to 60% of itself."}, "notes": ["Our DFT code projects the states on free atoms' orbitals, made orthogonal by Löwdin's method, and our own script averages over energy, so counts and shares are approximate.", "A shell's centre is the mean energy of the middle 80% of its filled states, over all its element's atoms, and its marks are the means around their 10% and 90% points. Its count includes its share of the bonds, so a formally empty shell has one too.", "What a shell has below the lowest energy that is counted, as in the 2s bands of N, O and F, is left out, so its count can be short.", "Energies are from the valence-band top, and states are counted down to −12 eV, or −17 for In 5s and Ga 4s. A shell may have gaps between its marks, so its centre is a mean and needn't be a level. Weight in a distant band can pull a mark far out, and the centre too.", "The U lowers the filled states of the shell that it acts on and raises the empty ones, so these figures depend on its size.", "The shares of the highest filled and the lowest empty state are means over any states that are degenerate with them. Those within 0.3 eV can differ, since a flatter band nearby can outweigh that state.", "These states are calculated without spin–orbit coupling, which would split In 5p.", "The remaining notes are on the crystal's structure and ground state.", "In our tests on oxides, the gap in r²SCAN with a U missed measured ones by 0.5 eV on average, and was about as often too wide as too narrow.", "r²SCAN+U can choose the wrong magnetic order, or give one to a crystal that really has none."], "caution": "Some of these results are doubtful; see the notes after them.", "structure": {"cell": {"a": 5.993, "b": 6.245, "c": 8.646}, "sites": [["Fe", "4c", 0.25, 0.25, 0.25], ["In", "4a", 0, 0, 0], ["Ga", "4e", 0, 0.25, 0.6308], ["O", "8h", 0, 0.0017, 0.2508], ["O", "8i", 0.2499, 0.25, 0.4988]], "relaxed_in": "r²SCAN+U (U = 2.5 eV on Fe)", "starting_structure": "a calculated one from the Alexandria database"}, "values": {"filled_shells": {"Fe 3d": {"electrons_per_atom": 6.2, "centre_eV": -3.36, "lower_mark_eV": -5.9, "upper_mark_eV": -0.3}, "In 5s": {"electrons_per_atom": 0.5, "centre_eV": -6.6, "lower_mark_eV": -7.9, "upper_mark_eV": -4.4}, "In 5p": {"electrons_per_atom": 0.7, "centre_eV": -5.03, "lower_mark_eV": -6.9, "upper_mark_eV": -3.2}, "Ga 4s": {"electrons_per_atom": 0.5, "centre_eV": -7.18, "lower_mark_eV": -8.5, "upper_mark_eV": -4.5}, "Ga 4p": {"electrons_per_atom": 0.8, "centre_eV": -5.02, "lower_mark_eV": -6.6, "upper_mark_eV": -2.9}, "O 2p": {"electrons_per_atom": 5.0, "centre_eV": -3.99, "lower_mark_eV": -6.6, "upper_mark_eV": -2.0}}, "shares_within_0.3_eV_of_the_valence_band_top_percent": {"Fe 3d": 90, "O 2p": 7, "Ga 4s": 1, "Ga 4p": 1, "the rest": 2}, "shares_within_0.3_eV_of_the_conduction_band_bottom_percent": {"In 5s": 26, "Ga 4s": 17, "O 2p": 7, "Fe 3d": 6, "Ga 4p": 2, "In 5p": 2, "the rest": 41}, "shares_of_the_highest_filled_state_percent": {"Fe 3d": 88, "O 2p": 10, "the rest": 1}, "shares_of_the_lowest_empty_state_percent": {"In 5s": 28, "Ga 4s": 18, "Fe 3d": 8, "O 2p": 2, "Ga 4p": 1, "the rest": 44}}, "ground_state": {"method": "r²SCAN+U", "program": "our DFT code", "energy_above_hull_meV_per_atom": 25, "magnetic_order": "antiferromagnetic"}, "notes_on_the_results": {"notes": ["The rest of the states lies in shells that aren't named, such as most elements' outer s, or in no orbital, as between the atoms. At the conduction-band bottom it is so large that the named shells are a poor description. Most metals' empty p shells aren't projected on, so their neighbours' counts and shares take in part of that weight.", "The remaining notes are on the crystal's structure and ground state.", "The lowest calculated mixture of competing phases rests on the fitted energy of Fe, with which that metal's compounds are usually off by 0.1 eV for each of its atoms, and seldom by over 0.3. Alloys and other metal-rich compounds of Fe are left out in r²SCAN+U, and one of them might lower the mixture.", "The electrons with a U may settle in several states, and this is the lowest that a search found in this cell."]}, "run_times": {"this_property": ["Our DFT code, r²SCAN+U single point with density of states (28 atoms, 100 k-points, 630-point k-mesh for the density of states, spin-polarised): 2.0 min on 16 vCPUs (AMD EPYC)."]}}